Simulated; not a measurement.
{"material": "amorphous Hf₇₄Si₂₆ oxynitride with 11% N", "nominal_atomic_percent": {"Hf": 25.55, "N": 7.2, "O": 58.27, "Si": 8.98}, "how_its_cells_were_made": "The learned potential PET-MAD-S 1.6 cooled 6 melts of about 100 atoms (starting temperature 4100 to 4500 K) at 90 to 280 K/ps, with its pressure corrected to DFT's, to 45% of their starting temperature, and then to 300 K in a few ps. VASP, in r²SCAN+rVV10 without spin, then relaxed each glass's atoms and volume at 0 K. Springs kept the hot anions from pairing. So fast a quench leaves more disorder than a real glass has, and the composition may really crystallise or unmix.", "cell": "Number 1 of 6. One cell's values scatter about the glass's.", "atoms_in_the_cell": {"Hf": 26, "N": 8, "O": 58, "Si": 9}, "structure": {"method": "A learned potential's quench, last relaxed in r²SCAN+rVV10 by our DFT code.", "cubic_cell_side_angstrom": 11.14, "positions_angstrom": {"Hf": [[10.99, 10.53, 10.34], [1.93, 2.81, 8.1], [0.31, 6.76, 10.7], [7.53, 1.11, 3.35], [6.48, 1.54, 6.74], [2.99, 7.23, 2.69], [0.6, 8.31, 7.03], [9.14, 9.49, 2.68], [10.26, 1.44, 1.75], [1.33, 9.77, 1.76], [10.32, 3.54, 4.54], [7.19, 9.29, 10.21], [2.39, 1.72, 0.67], [3.28, 10.85, 6.19], [5.19, 9.37, 3.08], [6.09, 9.43, 6.63], [9.13, 10.39, 7.75], [5.4, 3.51, 0.74], [2.22, 5.42, 5.34], [8.34, 4.35, 2.18], [3.36, 5.3, 10.27], [1.93, 4.44, 2.11], [8.76, 7.34, 5.81], [10.88, 3.45, 10.57], [10.78, 5.33, 7.56], [10.99, 6.8, 3.57]], "N": [[8.04, 2.2, 8.24], [5.84, 3.36, 7.56], [10.08, 5.29, 9.73], [5.27, 5.38, 0.03], [3.42, 4.06, 8.65], [9.09, 2.61, 3.22], [10.85, 6.52, 5.86], [3.01, 9.23, 2.64]], "O": [[2.66, 2.52, 2.77], [6.52, 3.69, 2.35], [6.49, 1.81, 4.83], [9.32, 3.45, 0.71], [6.92, 7.93, 5.65], [9.6, 3.59, 6.43], [1.31, 5.03, 10.9], [2.54, 1.22, 7.29], [3.3, 3.78, 0.72], [0.62, 2.94, 1.35], [1.73, 7.19, 4.32], [6.88, 1.21, 1.45], [7.55, 6.12, 1.45], [1.65, 2.44, 10.08], [2.84, 0.61, 4.52], [1.74, 11.06, 0.09], [5.16, 7.42, 2.37], [4.8, 9.8, 4.99], [10.46, 1.38, 10.81], [3.39, 6.88, 0.71], [8.26, 7.19, 10.17], [10.0, 6.8, 1.02], [4.42, 1.53, 0.47], [5.1, 0.17, 7.11], [10.83, 3.07, 8.5], [9.12, 7.82, 3.89], [3.78, 4.36, 5.96], [6.33, 2.79, 10.31], [1.83, 9.58, 6.32], [1.19, 6.42, 1.91], [8.18, 8.73, 0.99], [9.74, 8.91, 6.5], [7.41, 4.81, 9.27], [9.46, 5.24, 3.64], [6.21, 10.97, 10.38], [2.52, 6.92, 6.77], [7.17, 10.15, 3.28], [7.62, 10.93, 6.46], [9.01, 10.28, 9.8], [5.78, 8.1, 10.99], [3.23, 5.27, 3.41], [0.45, 6.98, 8.59], [0.78, 4.68, 3.88], [0.58, 2.12, 4.51], [10.26, 10.54, 1.17], [5.08, 10.5, 1.55], [11.14, 9.77, 8.45], [1.08, 0.62, 2.46], [9.4, 0.2, 3.31], [0.63, 8.72, 11.12], [7.34, 9.11, 8.25], [1.17, 4.26, 6.75], [4.93, 6.04, 7.58], [4.43, 8.66, 7.51], [11.13, 8.8, 2.91], [8.79, 6.27, 7.65], [10.1, 0.93, 7.17], [3.18, 7.02, 9.28]], "Si": [[1.82, 1.49, 3.71], [4.54, 4.43, 7.4], [8.57, 5.87, 9.22], [8.47, 7.15, 0.69], [5.69, 0.48, 0.6], [5.09, 6.93, 0.71], [9.57, 2.38, 7.6], [6.9, 3.31, 8.89], [3.79, 7.2, 7.79]]}}, "density": {"method": "The volume that VASP's r²SCAN+rVV10 gave after the learned potential's quench.", "known_error": "It was 4% from the measured density (root mean square) in 45 oxide glasses and dense films.", "g_per_cm3": 7.13}, "thermal_conductivity": {"method": "Calculated by the harmonic theory of Allen and Feldman, in r²SCAN+rVV10 without spin, by our plane-wave PAW DFT code. That relaxed the cell's atoms again at its volume, to 0.003 eV/Å, and found its force constants by perturbation theory, at 500 eV and Γ. They were interpolated to 4×4×4 wavevectors, with the long-ranged forces of the Born charges. A mode's diffusivity sums its couplings to the others by the heat flux, and we gave that sum's delta function a Gaussian's standard deviation of 1.2 meV, which is four spacings of the lower half of the modes. The modes have Bose–Einstein statistics, and the structure is frozen at every temperature. Anharmonicity, the long free paths of sound waves, any electrons' heat and a film's interfaces are left out.", "known_error": "It usually reads low, and it failed its check on films. For about 55 bulk oxide glasses at room temperature, it gave a median 0.8 of the measured value, and 0.65 to 1.1 for eight in ten. About a quarter of those were measured as diffusivities, which we multiplied by our own heat capacities. For 19 oxide and nitride films the median was 0.8 too, but that range was 0.5 to 1.6, and it predicted the changes between one laboratory's films no better than assuming none. In–Zn and In–Ga–Zn oxides read 0.45 to 0.75, and no oxide of Hf or Zr could be checked. Other temperatures are nearly unchecked, and the cold values can be much lower still, as Si₃N₄'s was at 100 K.", "at_300_k_w_per_m_k": 0.638, "along_x_y_and_z_at_300_k_w_per_m_k": [0.604, 0.723, 0.587], "by_temperature_w_per_m_k": {"100 K": 0.329, "150 K": 0.437, "200 K": 0.522, "250 K": 0.588, "300 K": 0.638, "400 K": 0.705, "500 K": 0.744, "600 K": 0.768}}, "dielectric_response": {"method": "Perturbation theory in r²SCAN+rVV10 by our DFT code, on a shifted 2×2×2 mesh, with the ions' part from the harmonic modes at Γ. One soft mode can dominate that part in a cell.", "known_error": "These weren't themselves checked against measurements. In 356 oxide cells both constants were a median 2% above those of a method in VASP, whose static constant erred by about 25% against measured oxides. That one was 1.6 to 1.8 times too high for five of nine films with much La or Zr, and only 0.4 to 0.6 of the four highest measured constants, those of Nb₂O₅, SrTa₂O₆, LaLuO₃ and a bismuth borate.", "electronic_dielectric_constant": 3.8, "static_dielectric_constant": 12.8, "mean_born_charges_e": {"Hf": 4.66, "N": -2.73, "O": -2.26, "Si": 3.5}}, "notes_on_the_results": {"remarks": ["1 of the 6 melts showed Bragg peaks at first, and ended amorphous only when cooled again, faster."]}, "run_times": ["r²SCAN+rVV10 relaxation, perturbation theory with a field and Allen–Feldman sums in our DFT code (101 atoms): 943 s on 16 vCPUs (AMD EPYC)."]}